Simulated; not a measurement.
{"material": "C2/m NbTe₂(20-1) on I4/mmm Pt₂Si(101)", "family": "joints between two conductors", "design": {"substrate": "Pt2Si", "film": "NbTe2", "fit": 1}, "method": "One abrupt interface between two stoichiometric slabs in vacuum, at 0 K, with the film strained to the substrate. Indices are on the axes of each space group's standard setting. Each crystal was relaxed beforehand in r²SCAN+rVV10 in VASP. The learned potential PET-MAD ranked its faces and endings, and with D3 chose the arrangement, and but for magnetic metals and some other magnets set the film's thinning and inner displacements and each slab's far face, which DFT holds as they are. r²SCAN+rVV10 in our DFT code (PAW, 480 eV, dipole correction) relaxed up to 6 Å on each side of the interface, and the same atoms of each slab alone, for up to three pairs of endings. The values are those of the pair with the highest work of separation less the cost of its two cuts, which is the potential's less what the bare slabs gain in DFT.", "check_against_measurements": {"summary": "The works were compared with published values for 30 pairs. The 6 pairs of solid elements, whose values rest on estimated surface energies, were 0.27 J/m² off (root mean square), but the 24 of a metal on a carbide, nitride or boride, mostly measured as liquid drops and then raised by 28% (the median by which the solid metals' calculated surface energies exceed their liquids' measured surface tensions), were 1.3 J/m² too high on average, and their differences hardly beat predicting none (1.15 against 1.26 J/m²). The work functions of 41 faces, nearly all of elements, were 0.31 eV off, and 0.11 eV too low on average. Works between other compounds, and the distance, are unchecked. About a fifth of the library was added after this comparison: most of its magnets, ordered alloys and semimetals, every crystal of over 24 atoms, and those with Pr, Nd or a noble gas.", "properties": {"work of separation": {"bar": "missed, with an error in a change of 1.18 J/m², against a bar of 0.45 and 1.44 for predicting no change", "least_change_taken_as_resolved": "1.45 J/m²"}, "contact potential": {"bar": "missed, with an error in a change of 0.41 eV, against a bar of 0.30 and 0.82 for predicting no change", "least_change_taken_as_resolved": "0.45 eV"}}}, "warnings": ["Nothing tests how far the two crystals would react in time, or whether this interface could be grown. Other faces, endings or oxygen contents can give very different values."], "substrate": {"formula": "Pt2Si", "space_group": "I4/mmm", "lattice_lengths_A": [3.938, 3.938, 5.954], "face": "(101)", "cells_in_the_ending": 1, "outer_planes_before_relaxing": "Pt, Si at 0.8 Å, Pt at 1.6 Å", "on_the_relaxed_bare_face": "each element's outermost atom lies at a depth of 0.0 Å for Pt and 0.5 Å for Si", "bare_work_function_eV": 5.05}, "film": {"formula": "NbTe2", "space_group": "C2/m", "lattice_lengths_A": [14.805, 3.678, 9.427], "face": "(20-1)", "cells_in_the_ending": 1, "outer_planes_before_relaxing": "Te₂, Te at 0.6 Å, Nb₃ at 2.0 Å", "on_the_relaxed_bare_face": "each element's outermost atom lies at a depth of 0.0 Å for Te and 1.9 Å for Nb", "note": "The lattice lengths are the unstrained crystal's, and the bare levels the strained film's.", "bare_work_function_eV": 5.0}, "fit": "4 cells of NbTe₂(20-1) on 10 of Pt₂Si(101), with [010] along [10-1], in 140.6 Å² and 192 atoms; the film is strained by +1.1% and −3.0% in the plane and +1.1% along its normal", "values": {"work_of_separation_J_per_m2": 0.96, "shortest_distance_across_A": 2.69, "contact_potential_eV": -0.04}, "standard_errors": {}, "definitions": {"work_of_separation_J_per_m2": "The energy to part the interface into two relaxed slabs, with the film still strained.", "shortest_distance_across_A": "The shortest distance between an atom of the substrate and one of the film.", "contact_potential_eV": "The film's work function less the substrate's, on the bare faces that join."}, "search": ["the learned potential PET-MAD, with D3's dispersion, relaxed 32 placings, and has a work of separation of 1.20 J/m² for this one", "Pt₂Si ends, before relaxing and in one cell of its face, in Pt, Si at 0.8 Å, Pt at 1.6 Å", "NbTe₂ ends, before relaxing and in one cell of its face, in Te₂, Te at 0.6 Å, Nb₃ at 2.0 Å"], "other_endings": [], "bonding": "shortest distance across 2.69 Å (Te–Pt, the film's atom first); contacts within 1.17 times their covalent radii and 0.7 Å of both atoms' shortest: Te–Pt 7.1 per nm² at 2.69–2.90 Å", "structure": {"cell_A": [[0.0, 7.139, 0.0], [-19.689, 0.0, 0.0], [0.0, 0.0, 38.4]], "symbols": "Pt Si Pt Pt Si Pt Pt Si Pt Pt Si Pt Pt Si Pt Pt Si Pt Pt Si Pt Pt Si Pt Pt Si Pt Pt Si Pt Pt Si Pt Pt Si Pt Pt Si Pt Pt Si Pt Pt Si Pt Pt Si Pt Pt Si Pt Pt Si Pt Pt Si Pt Pt Si Pt Pt Si Pt Pt Si Pt Pt Si Pt Pt Si Pt Pt Si Pt Pt Si Pt Pt Si Pt Pt Si Pt Pt Si Pt Pt Si Pt Pt Si Pt Pt Si Pt Pt Si Pt Pt Si Pt Pt Si Pt Pt Si Pt Pt Si Pt Pt Si Pt Pt Si Pt Pt Si Pt Te Te Te Nb Nb Nb Te Te Te Te Te Te Nb Nb Nb Te Te Te Te Te Te Nb Nb Nb Te Te Te Te Te Te Nb Nb Nb Te Te Te Te Te Te Nb Nb Nb Te Te Te Te Te Te Nb Nb Nb Te Te Te Te Te Te Nb Nb Nb Te Te Te Te Te Te Nb Nb Nb Te Te Te", "substrate_atoms": 120, "positions_from_the_learned_potential_A": [[-15.75, 5.16, 7.12], [-13.78, 3.95, 7.59], [-13.78, 6.36, 8.56], [-13.78, 3.99, 10.13], [-13.78, 6.34, 10.96], [-15.75, 5.12, 11.77], [-13.78, 6.21, 13.41], [-15.76, 5.0, 14.22], [-13.8, 3.78, 15.01], [-15.75, 4.97, 16.66], [-17.71, 3.83, 17.58], [-13.79, 6.18, 18.14], [-13.79, 1.59, 7.12], [-11.82, 0.38, 7.59], [-11.82, 2.79, 8.56], [-11.81, 0.42, 10.13], [-11.81, 2.77, 10.96], [-13.78, 1.55, 11.77], [-11.81, 2.64, 13.41], [-13.79, 1.42, 14.21], [-11.8, 0.21, 15.03], [-13.8, 1.42, 16.61], [-15.78, 0.21, 17.56], [-11.79, 2.56, 18.08], [-11.82, 5.16, 7.12], [-9.85, 3.95, 7.59], [-9.85, 6.36, 8.56], [-9.85, 3.99, 10.13], [-9.85, 6.34, 10.96], [-11.81, 5.12, 11.77], [-9.84, 6.21, 13.41], [-11.81, 4.99, 14.21], [-9.84, 3.76, 15.06], [-11.84, 4.94, 16.61], [-13.79, 3.78, 17.53], [-9.88, 6.1, 18.16], [-9.85, 1.59, 7.12], [-7.88, 0.38, 7.59], [-7.88, 2.79, 8.56], [-7.88, 0.42, 10.13], [-7.88, 2.77, 10.96], [-9.84, 1.55, 11.77], [-7.88, 2.64, 13.41], [-9.83, 1.42, 14.23], [-7.87, 0.19, 15.03], [-9.76, 1.36, 16.67], [-11.81, 0.21, 17.47], [-7.88, 2.63, 18.33], [-7.88, 5.16, 7.12], [-5.91, 3.95, 7.59], [-5.91, 6.36, 8.56], [-5.91, 3.99, 10.13], [-5.91, 6.34, 10.96], [-7.88, 5.12, 11.77], [-5.91, 6.21, 13.41], [-7.87, 5.0, 14.23], [-5.91, 3.76, 15.05], [-7.87, 5.0, 16.66], [-9.81, 3.76, 17.52], [-5.87, 6.13, 18.19], [-5.91, 1.59, 7.12], [-3.94, 0.38, 7.59], [-3.94, 2.79, 8.56], [-3.94, 0.42, 10.13], [-3.94, 2.77, 10.96], [-5.91, 1.55, 11.77], [-3.94, 2.64, 13.41], [-5.92, 1.42, 14.23], [-3.95, 0.21, 15.04], [-5.99, 1.37, 16.67], [-7.88, 0.23, 17.78], [-3.96, 2.57, 18.11], [-3.94, 5.16, 7.12], [-1.97, 3.95, 7.59], [-1.97, 6.36, 8.56], [-1.97, 3.99, 10.13], [-1.97, 6.34, 10.96], [-3.94, 5.12, 11.77], [-1.97, 6.21, 13.41], [-3.95, 4.99, 14.21], [-1.95, 3.79, 15.02], [-3.92, 4.95, 16.62], [-5.94, 3.77, 17.53], [-1.97, 6.2, 18.09], [-1.97, 1.59, 7.12], [-0.0, 0.38, 7.59], [-0.0, 2.79, 8.56], [-0.0, 0.42, 10.13], [-0.0, 2.77, 10.96], [-1.97, 1.55, 11.77], [-0.0, 2.64, 13.41], [-1.97, 1.43, 14.21], [-19.68, 0.22, 15.04], [-1.96, 1.43, 16.61], [-3.95, 0.23, 17.48], [-19.68, 2.62, 18.14], [-0.0, 5.16, 7.12], [-17.72, 3.95, 7.59], [-17.72, 6.36, 8.56], [-17.72, 3.99, 10.13], [-17.72, 6.34, 10.96], [-0.0, 5.12, 11.77], [-17.72, 6.21, 13.41], [-19.68, 5.0, 14.22], [-17.72, 3.77, 15.06], [-19.67, 5.0, 16.63], [-1.98, 3.81, 17.52], [-17.72, 6.13, 18.3], [-17.72, 1.59, 7.12], [-15.75, 0.38, 7.59], [-15.75, 2.79, 8.56], [-15.75, 0.42, 10.13], [-15.75, 2.77, 10.96], [-17.72, 1.55, 11.77], [-15.75, 2.64, 13.41], [-17.72, 1.43, 14.23], [-15.76, 0.2, 15.05], [-17.71, 1.4, 16.68], [-19.65, 0.23, 17.55], [-15.76, 2.58, 18.21], [-11.91, 7.12, 31.28], [-8.78, 1.76, 31.24], [-5.4, 7.11, 30.77], [-12.62, 1.76, 29.34], [-9.83, 7.12, 29.3], [-7.01, 1.76, 29.24], [-4.4, 1.77, 27.86], [-10.83, 1.76, 27.36], [-7.74, 7.11, 27.31], [-5.49, 7.12, 24.46], [-12.23, 7.11, 24.44], [-8.76, 1.81, 24.02], [-6.2, 1.89, 22.59], [-3.35, 3.62, 22.49], [-10.41, 0.1, 22.51], [-7.79, 7.13, 21.18], [-4.39, 1.81, 20.64], [-11.21, 1.84, 20.58], [-2.06, 5.34, 31.28], [-18.62, 7.12, 31.24], [-15.24, 5.33, 30.77], [-2.78, 7.12, 29.34], [-19.67, 5.33, 29.3], [-16.86, 7.11, 29.24], [-14.24, 7.12, 27.86], [-0.99, 7.12, 27.36], [-17.58, 5.33, 27.31], [-15.24, 5.33, 24.55], [-2.34, 5.35, 24.46], [-18.6, 7.07, 24.03], [-16.04, 7.01, 22.58], [-13.24, 1.82, 22.52], [-0.54, 5.36, 22.48], [-17.68, 5.42, 20.95], [-14.21, 7.06, 20.65], [-1.39, 7.03, 20.57], [-11.91, 3.55, 31.28], [-8.78, 5.33, 31.24], [-5.4, 3.54, 30.77], [-12.62, 5.33, 29.34], [-9.83, 3.55, 29.3], [-7.01, 5.33, 29.24], [-4.4, 5.34, 27.86], [-10.83, 5.33, 27.36], [-7.74, 3.54, 27.31], [-5.38, 3.56, 24.56], [-12.19, 3.53, 24.48], [-8.81, 5.35, 23.96], [-6.22, 5.23, 22.59], [-3.4, 7.07, 22.53], [-10.4, 3.52, 22.49], [-7.85, 3.48, 20.95], [-4.52, 5.4, 20.57], [-11.0, 5.4, 20.61], [-2.06, 1.77, 31.28], [-18.62, 3.55, 31.24], [-15.24, 1.76, 30.77], [-2.78, 3.55, 29.34], [-19.67, 1.76, 29.3], [-16.86, 3.54, 29.24], [-14.24, 3.55, 27.86], [-0.99, 3.55, 27.36], [-17.58, 1.76, 27.31], [-15.34, 1.77, 24.45], [-2.37, 1.77, 24.42], [-18.66, 3.52, 23.96], [-16.09, 3.65, 22.59], [-13.21, 5.25, 22.5], [-0.53, 1.62, 22.5], [-17.6, 1.76, 21.11], [-14.38, 3.46, 20.57], [-1.13, 3.47, 20.61]], "relaxed_positions_A": [[-15.75, 5.16, 7.12], [-13.78, 3.95, 7.59], [-13.78, 6.36, 8.56], [-13.78, 3.99, 10.13], [-13.78, 6.34, 10.96], [-15.75, 5.12, 11.77], [-13.78, 6.21, 13.41], [-15.76, 5.0, 14.23], [-13.8, 3.79, 15.01], [-15.75, 4.98, 16.67], [-17.71, 3.81, 17.59], [-13.78, 6.18, 18.17], [-13.79, 1.59, 7.12], [-11.82, 0.38, 7.59], [-11.82, 2.79, 8.56], [-11.81, 0.42, 10.13], [-11.81, 2.77, 10.96], [-13.78, 1.55, 11.77], [-11.81, 2.64, 13.41], [-13.79, 1.42, 14.22], [-11.8, 0.22, 15.04], [-13.8, 1.43, 16.62], [-15.78, 0.21, 17.57], [-11.79, 2.58, 18.1], [-11.82, 5.16, 7.12], [-9.85, 3.95, 7.59], [-9.85, 6.36, 8.56], [-9.85, 3.99, 10.13], [-9.85, 6.34, 10.96], [-11.81, 5.12, 11.77], [-9.84, 6.21, 13.41], [-11.8, 4.99, 14.21], [-9.84, 3.77, 15.07], [-11.84, 4.95, 16.62], [-13.79, 3.79, 17.53], [-9.87, 6.11, 18.18], [-9.85, 1.59, 7.12], [-7.88, 0.38, 7.59], [-7.88, 2.79, 8.56], [-7.88, 0.42, 10.13], [-7.88, 2.77, 10.96], [-9.84, 1.55, 11.77], [-7.88, 2.64, 13.41], [-9.83, 1.42, 14.24], [-7.87, 0.2, 15.03], [-9.75, 1.36, 16.68], [-11.8, 0.22, 17.48], [-7.87, 2.62, 18.36], [-7.88, 5.16, 7.12], [-5.91, 3.95, 7.59], [-5.91, 6.36, 8.56], [-5.91, 3.99, 10.13], [-5.91, 6.34, 10.96], [-7.88, 5.12, 11.77], [-5.91, 6.21, 13.41], [-7.87, 4.99, 14.24], [-5.91, 3.77, 15.07], [-7.86, 5.0, 16.68], [-9.8, 3.76, 17.53], [-5.86, 6.12, 18.22], [-5.91, 1.59, 7.12], [-3.94, 0.38, 7.59], [-3.94, 2.79, 8.56], [-3.94, 0.42, 10.13], [-3.94, 2.77, 10.96], [-5.91, 1.55, 11.77], [-3.94, 2.64, 13.41], [-5.92, 1.43, 14.24], [-3.95, 0.21, 15.05], [-5.99, 1.37, 16.69], [-7.87, 0.22, 17.77], [-3.94, 2.57, 18.13], [-3.94, 5.16, 7.12], [-1.97, 3.95, 7.59], [-1.97, 6.36, 8.56], [-1.97, 3.99, 10.13], [-1.97, 6.34, 10.96], [-3.94, 5.12, 11.77], [-1.97, 6.21, 13.41], [-3.95, 4.99, 14.21], [-1.96, 3.8, 15.01], [-3.92, 4.95, 16.63], [-5.93, 3.77, 17.56], [-1.97, 6.19, 18.11], [-1.97, 1.59, 7.12], [-0.0, 0.38, 7.59], [-0.0, 2.79, 8.56], [-0.0, 0.42, 10.13], [-0.0, 2.77, 10.96], [-1.97, 1.55, 11.77], [0.0, 2.64, 13.41], [-1.97, 1.42, 14.21], [-19.68, 0.23, 15.04], [-1.95, 1.44, 16.62], [-3.95, 0.22, 17.48], [-19.69, 2.61, 18.18], [-0.0, 5.16, 7.12], [-17.72, 3.95, 7.59], [-17.72, 6.36, 8.56], [-17.72, 3.99, 10.13], [-17.72, 6.34, 10.96], [0.0, 5.12, 11.77], [-17.72, 6.21, 13.41], [-19.67, 5.0, 14.22], [-17.71, 3.77, 15.07], [-19.66, 5.0, 16.64], [-1.96, 3.81, 17.5], [-17.72, 6.13, 18.32], [-17.72, 1.59, 7.12], [-15.75, 0.38, 7.59], [-15.75, 2.79, 8.56], [-15.75, 0.42, 10.13], [-15.75, 2.77, 10.96], [-17.72, 1.55, 11.77], [-15.75, 2.64, 13.41], [-17.71, 1.43, 14.23], [-15.76, 0.21, 15.06], [-17.71, 1.4, 16.69], [-19.65, 0.23, 17.55], [-15.75, 2.57, 18.23], [-12.08, 7.13, 31.27], [-8.95, 1.77, 31.23], [-5.57, 7.12, 30.76], [-12.79, 1.77, 29.33], [-10.0, 7.13, 29.29], [-7.18, 1.76, 29.23], [-4.57, 1.78, 27.85], [-11.0, 1.77, 27.35], [-7.91, 7.12, 27.3], [-5.46, 7.13, 24.57], [-12.23, 7.11, 24.49], [-8.81, 1.79, 24.02], [-6.24, 1.78, 22.63], [-3.37, 3.59, 22.55], [-10.41, 0.02, 22.53], [-7.83, 7.11, 21.13], [-4.42, 1.82, 20.66], [-11.23, 1.85, 20.63], [-2.24, 5.34, 31.27], [-18.8, 7.13, 31.23], [-15.41, 5.33, 30.76], [-2.95, 7.13, 29.33], [-19.84, 5.34, 29.29], [-17.03, 7.12, 29.23], [-14.41, 7.13, 27.85], [-1.16, 7.13, 27.35], [-17.75, 5.33, 27.3], [-15.29, 5.34, 24.56], [-2.36, 5.35, 24.51], [-18.65, 7.1, 24.02], [-16.07, 7.12, 22.64], [-13.27, 1.8, 22.58], [-0.55, 5.31, 22.52], [-17.67, 5.43, 21.01], [-14.25, 7.07, 20.67], [-1.4, 7.03, 20.62], [-12.08, 3.56, 31.27], [-8.95, 5.34, 31.23], [-5.57, 3.55, 30.76], [-12.79, 5.34, 29.33], [-10.0, 3.56, 29.29], [-7.18, 5.33, 29.23], [-4.57, 5.35, 27.85], [-11.0, 5.34, 27.35], [-7.91, 3.55, 27.3], [-5.44, 3.56, 24.55], [-12.21, 3.55, 24.52], [-8.82, 5.36, 24.03], [-6.25, 5.35, 22.66], [-3.42, 7.1, 22.58], [-10.41, 3.6, 22.53], [-7.84, 3.48, 21.01], [-4.54, 5.41, 20.63], [-11.08, 5.4, 20.6], [-2.24, 1.77, 31.27], [-18.8, 3.56, 31.23], [-15.41, 1.77, 30.76], [-2.95, 3.56, 29.33], [-19.84, 1.77, 29.29], [-17.03, 3.55, 29.23], [-14.41, 3.56, 27.85], [-1.16, 3.56, 27.35], [-17.75, 1.76, 27.3], [-15.31, 1.77, 24.58], [-2.38, 1.78, 24.47], [-18.67, 3.53, 24.04], [-16.11, 3.54, 22.67], [-13.21, 5.3, 22.57], [-0.55, 1.73, 22.52], [-17.64, 1.79, 21.09], [-14.4, 3.47, 20.64], [-1.2, 3.49, 20.59]], "largest_force_eV_per_A": 0.071}, "run_times": ["structure search with the learned potential PET-MAD and D3 (192 atoms): 277 s on 16 vCPUs (AMD EPYC).", "r²SCAN+rVV10 relaxation of a slab in our DFT code, 3 runs (72 to 192 atoms): 115 to 1,980 s each on 16 vCPUs (Intel Xeon).", "r²SCAN+rVV10 single point of a slab in our DFT code (192 atoms): 378 s on 60 vCPUs (Intel Xeon).", "r²SCAN+rVV10 single point of a slab in our DFT code, 2 runs (72 to 120 atoms): 102 to 265 s each on 16 vCPUs (Intel Xeon)."]}